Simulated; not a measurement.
{"formula": "BN", "space_group": "P6_3/mmc", "property": "electronic permittivity and Born charges", "method": {"name": "HSE06 perturbation theory, with the ions held, on the structure from r²SCAN+rVV10", "program": "dft", "known_error": "In our tests of HSE06 on 19 crystals without moments, the electronic permittivity was typically 2% from the measured one, and at worst 35% too low."}, "notes": ["The indices and the reflectance, at normal incidence, hold well below the gap and above the vibrations, and the polarisability is by Clausius and Mossotti's relation. A single permittivity is a mean over directions, and the single index and the reflectance follow from the mean electronic permittivity. The principal indices are listed lowest first, and the birefringence is their spread.", "Tensors have x along a and y in the plane of a and b, and a Born tensor is that of the atom at its site's listed position, with a row for each direction of the field.", "The remaining notes are on the crystal's structure and ground state.", "The gap in r²SCAN+rVV10 is typically 20 to 30% too narrow, by our tests."], "caution": "Some of these results are doubtful; see the notes after them.", "values": {"electronic_permittivity": 3.54, "refractive_index": 1.88, "principal_refractive_indices": [1.513, 2.042, 2.042], "birefringence": 0.529, "reflectance_below_the_gap": 0.094, "electronic_polarisability_Å3_per_formula_unit": 2.07, "electronic_permittivity_tensor": [[4.17, 0, 0], [0, 4.17, 0], [0, 0, 2.29]], "born_charges_e": [{"site": "B", "mean": 2.03, "tensor": [[2.72, 0, 0], [0, 2.72, 0], [0, 0, 0.65]]}, {"site": "N", "mean": -2.03, "tensor": [[-2.72, 0, 0], [0, -2.72, 0], [0, 0, -0.65]]}]}, "measured": ["Measured: electronic permittivity 4.95 (hexagonal, in the basal plane, 298 K, pyrolytic, infrared reflectance).", "Measured: electronic permittivity 2.86 (hexagonal (hBN), along c, optical measurements).", "Measured: electronic permittivity 4.95 (hexagonal (hBN), in the basal plane, optical measurements).", "Measured: refractive index 1.8 (hexagonal (graphite-like), 300 K, infrared).", "Measured: refractive index 1.952 (3-coordinated, at 589 nm, mean over crystal directions).", "Measured: size of the birefringence 0.9 (hexagonal layered (hBN), single crystal, at 250 nm, optically negative, imaging spectroscopic ellipsometry)."], "structure": {"cell": {"a": 2.499, "c": 7.005}, "sites": [["B", "2c", "1/3", "2/3", 0.25], ["N", "2b", 0, 0, 0.25]], "relaxed_in": "r²SCAN+rVV10", "starting_structure": "a calculated one from the Materials Project"}, "ground_state": {"method": "r²SCAN+rVV10", "program": "dft", "energy_above_hull_meV_per_atom": 14, "magnetic_order": "none"}, "notes_on_the_results": {"notes": ["The structure's stability wasn't tested in HSE06. In r²SCAN+rVV10 a vibration at Γ is imaginary, at 48i cm⁻¹.", "The remaining notes are on the crystal's structure and ground state.", "The crystal lies 14 meV per atom above another structure of this formula, a measured one (COD 9008997) in space group P6_3/mmc too but with its atoms arranged differently."]}, "run_times": {"this_property": ["HSE06 single point (4 atoms, 72 k-points): 2 s on 16 vCPUs (AMD EPYC).", "HSE06 DFPT permittivity and Born charges with their ground state (4 atoms, 72 k-points, 72-point k-mesh for the field's response in a reduced basis, 50-point k-mesh for the exact exchange in that response): 34 s on 16 vCPUs (AMD EPYC).", "Together these used 9.6 vCPU-minutes."]}}